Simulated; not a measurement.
{"material": "amorphous SiO₂/largely crystalline HfO₂ with an oxide layer of 75% Sr and 25% Pr", "family": "dipole layers between amorphous silica and largely crystalline hafnia", "design": {"dopant": "Sr", "codopant": "Pr", "share": 25}, "added_cations_1e14_per_cm2": {"Pr": 1.81, "Sr": 5.44}, "method": "Learned potentials made this structure. NEP89 quenched the two films, and PET-MAD relaxed them, and then, with every mass set to 25 u, melted the middle of the stack at 5000 K, held it at 3200 K for 4.5 ps, cooled it to 1400 K in 9 ps and then to 100 K, and relaxed it. r²SCAN in our DFT code at 500 eV (PAW, Γ point, dipole correction) then relaxed it for up to 12 steps, towards 0.12 eV/Å. Atoms tagged 0 stayed where the potentials put them, and those tagged 2 moved as one body. The undoped stacks' and crystalline oxides' values were calculated beforehand in our DFT code, with the same PAW files. A threshold shift is the vacuum step of a blank, which is the same stack with a layer of HfO₂, less this stack's. The learned potential is poor for open 4f shells, so it melted La in place of Pr, and only the DFT relaxation tells the two apart. There Pr is trivalent, with its 4f electrons held in the core, so their levels are left out of the gap.", "check_against_measurements": "This method missed its check: for six elements, differences between mean shifts were 0.32 V off, where 0.25 was allowed and predicting no change gives 0.44. That supports a large change's direction, and not its size. The other quantities are unchecked. No measured shift was compared for Pr. Measured with Sr alone, in other stacks: the most negative of five caps of unknown dose (Kirsch et al., Applied Physics Letters, 2008), whose shifts were 0.25 to 0.6 V in size (Sivasubramani et al., VLSI Symposium 2007).", "limits": "There is no silicon channel, gate metal or fixed charge, and the layer was put at the interface by hand. The potentials have no explicit long-range electrostatics. PET-MAD's energies favour large dipoles more than r²SCAN's do, so it probably exaggerates differences between layers. The slab's free faces can set its gap. The melt's height is fixed by an assumed volume for each oxide, which the added thickness mostly repeats.", "note": "This is one small glass. Its step scatters from glass to glass by 0.6 to 1.2 V, depending on the layer, so only the mean of many is a prediction. A state's shares are as our DFT code divides it among the atoms, and another division would give other shares.", "caution": "Some of these results are doubtful; see the notes after them.", "zero_of_the_shifts": "The blank only adds HfO₂ to HfO₂, which should shift nothing, yet its vacuum step lies 0.26 ± 0.05 V from that of the stack with no layer, for an unknown cause. So the zero of these shifts is unsure by about that much, and those from the blank were mostly more negative than the measured ones.", "threshold_shift_of_all_cells_V": {"mean": -0.888, "standard_error": 0.077, "cells": 127, "mean_from_the_stack_with_no_layer": -0.621}, "r2SCAN": {"vacuum_step_hafnia_less_silica_eV": -1.726, "slab_gap_eV": 3.662, "highest_filled_state_shares": {"Si": 0.01, "O": 0.95, "Hf": 0.0, "Pr": 0.01, "Sr": 0.02}, "lowest_empty_state_shares": {"Si": 0.0, "O": 0.41, "Hf": 0.57, "Pr": 0.0, "Sr": 0.01}, "threshold_shift_V": 0.322, "largest_force_left_eV_per_angstrom": 0.105, "dopants": {"Pr": {"effective_coordination_number": 5.38, "oxygen_bond_angstrom": 2.409, "share_of_its_oxygens_on_Si": 1.0, "share_of_its_oxygens_on_Hf": 0.0}, "Sr": {"effective_coordination_number": 5.15, "oxygen_bond_angstrom": 2.543, "share_of_its_oxygens_on_Si": 0.75, "share_of_its_oxygens_on_Hf": 0.38}}, "Si_O_Si_bridges": 39, "oxygens_on_one_Si": 18, "O_O_bonds": 0}, "structure_from_the_learned_potentials": {"cell_angstrom": [10.5, 10.5, 29.0], "elements": "Si O Si O O Si Si O Si O O O O Si O Si O O O O Si O Si O O Si Si Si O O O O Si O O Si O O O Si O O O Si O Si O O O O O O O Si Si O O O O O O O Si Si Si O Si O O Si O O O Hf O O O Hf Hf O Hf O O O O O O O O O O Hf O O O Hf O O O Hf O O O O O Hf O O O Hf O Hf O Hf Hf O Hf O O O O O Hf Hf O Hf Hf O O O Hf O Hf Hf O O Hf O O O Hf O Hf Hf O O Pr Sr Sr Sr O O O O Pr Sr O O Sr Sr O", "tags": "00001100011011111111101000011110101011010100110101001100111000000000110012211121221212212221111111212211222122122122121112221111221221122122211111111111111111111", "positions_angstrom": [[4.75, 7.036, 8.667], [2.42, 5.132, 5.921], [0.911, 1.338, 6.186], [9.968, 1.146, 5.417], [9.533, 0.083, 15.35], [7.169, 5.505, 9.283], [4.015, 5.354, 6.299], [6.361, 6.863, 8.877], [9.177, 10.267, 5.85], [10.024, 7.313, 9.472], [4.143, 4.379, 12.77], [8.077, 5.046, 8.02], [7.71, 1.837, 14.26], [3.963, 0.69, 10.831], [8.379, 2.271, 11.668], [7.413, 5.784, 14.989], [2.752, 4.247, 10.469], [8.103, 9.983, 11.602], [4.394, 0.907, 9.297], [1.477, 8.853, 10.004], [1.689, 4.832, 9.387], [4.184, 5.686, 7.908], [4.493, 8.335, 11.475], [8.884, 2.545, 8.132], [4.571, 6.675, 5.511], [6.017, 2.934, 6.274], [1.333, 4.062, 6.515], [8.264, 0.877, 10.855], [10.011, 6.632, 12.112], [9.64, 1.666, 17.527], [2.99, 8.295, 12.171], [9.097, 10.41, 7.49], [0.008, 1.132, 16.234], [2.568, 8.235, 5.53], [1.777, 3.041, 12.691], [8.727, 3.839, 7.159], [6.027, 6.625, 15.204], [6.929, 1.17, 9.867], [7.56, 3.459, 6.069], [9.815, 6.157, 10.606], [10.188, 4.301, 6.522], [6.975, 2.526, 18.126], [1.618, 2.688, 5.68], [0.97, 7.788, 8.883], [1.894, 6.42, 8.983], [1.761, 9.271, 11.57], [4.386, 8.223, 7.607], [7.351, 9.547, 14.294], [6.209, 0.022, 7.526], [9.615, 0.763, 9.91], [0.701, 8.116, 7.348], [10.209, 9.089, 5.33], [4.218, 7.559, 10.085], [3.076, 3.515, 11.906], [6.171, 10.5, 5.896], [0.667, 1.459, 7.786], [8.194, 5.845, 10.532], [6.177, 4.434, 9.918], [4.87, 9.931, 11.354], [5.818, 1.536, 5.435], [7.659, 10.104, 5.32], [1.819, 3.884, 8.036], [4.148, 8.184, 5.984], [5.887, 1.155, 8.636], [1.2, 8.951, 6.044], [4.926, 4.071, 5.882], [9.696, 1.158, 8.376], [5.078, 9.391, 5.395], [7.351, 4.91, 13.571], [7.947, 0.4, 14.927], [1.77, 10.483, 6.056], [5.759, 2.565, 7.845], [4.224, 2.787, 17.749], [4.248, 2.429, 23.256], [0.248, 9.433, 21.667], [6.688, 4.274, 19.957], [7.596, 4.564, 16.138], [5.068, 9.446, 19.539], [6.914, 7.679, 22.153], [2.5, 7.585, 15.922], [4.25, 5.928, 23.254], [3.105, 0.68, 23.677], [1.399, 4.155, 20.047], [5.547, 7.678, 23.625], [1.261, 0.154, 16.674], [0.25, 5.931, 21.667], [5.498, 9.432, 21.669], [8.662, 6.834, 14.859], [0.295, 4.179, 23.622], [8.024, 2.429, 21.864], [8.026, 5.93, 21.862], [2.764, 4.161, 18.471], [6.599, 7.686, 20.121], [9.377, 7.674, 20.041], [2.458, 0.262, 11.298], [5.241, 5.97, 19.582], [5.516, 7.589, 12.429], [1.344, 0.543, 19.947], [8.354, 4.18, 23.675], [0.057, 5.898, 19.466], [5.495, 2.43, 21.669], [3.106, 7.68, 23.677], [4.08, 7.652, 19.66], [1.33, 7.888, 19.43], [0.245, 2.428, 21.664], [9.5, 2.428, 23.252], [3.104, 4.18, 23.68], [4.144, 4.172, 19.927], [5.546, 4.178, 23.625], [9.502, 9.428, 23.255], [6.651, 6.136, 18.145], [9.499, 5.928, 23.252], [0.298, 0.68, 23.624], [7.852, 4.476, 18.156], [1.663, 4.18, 22.151], [2.776, 9.43, 21.865], [3.071, 0.87, 17.525], [5.498, 5.929, 21.668], [4.172, 0.804, 19.366], [9.156, 6.153, 18.01], [9.498, 4.008, 19.281], [8.356, 0.681, 23.68], [4.25, 9.43, 23.254], [6.913, 0.68, 22.154], [3.969, 0.867, 15.774], [10.48, 9.48, 19.633], [7.959, 7.716, 18.621], [9.141, 9.341, 18.051], [2.773, 2.43, 21.866], [2.777, 5.928, 21.865], [5.394, 2.491, 19.511], [5.546, 0.681, 23.626], [1.662, 0.679, 22.15], [2.753, 7.434, 17.884], [3.964, 5.791, 17.891], [8.025, 9.43, 21.871], [1.665, 7.679, 22.151], [6.611, 0.677, 19.972], [8.356, 7.677, 23.679], [0.297, 7.681, 23.623], [6.912, 4.179, 22.151], [0.483, 2.231, 15.179], [7.881, 0.57, 18.311], [0.176, 2.275, 19.458], [3.7, 9.359, 17.831], [0.798, 9.444, 12.825], [7.902, 7.978, 12.611], [5.505, 9.108, 15.891], [2.172, 1.011, 13.925], [0.201, 8.244, 15.0], [6.539, 9.282, 18.151], [9.304, 0.743, 19.824], [4.127, 2.134, 11.623], [1.44, 5.726, 18.01], [6.41, 3.556, 11.91], [3.96, 6.428, 14.047], [1.687, 2.457, 18.058], [0.205, 4.842, 10.114], [5.912, 2.613, 15.832], [9.707, 3.373, 13.436], [7.142, 0.521, 16.37]]}, "structure_after_r2SCAN": {"cell_angstrom": [10.5, 10.5, 29.0], "elements": "Si O Si O O Si Si O Si O O O O Si O Si O O O O Si O Si O O Si Si Si O O O O Si O O Si O O O Si O O O Si O Si O O O O O O O Si Si O O O O O O O Si Si Si O Si O O Si O O O Hf O O O Hf Hf O Hf O O O O O O O O O O Hf O O O Hf O O O Hf O O O O O Hf O O O Hf O Hf O Hf Hf O Hf O O O O O Hf Hf O Hf Hf O O O Hf O Hf Hf O O Hf O O O Hf O Hf Hf O O Pr Sr Sr Sr O O O O Pr Sr O O Sr Sr O", "tags": "00001100011011111111101000011110101011010100110101001100111000000000110012211121221212212221111111212211222122122122121112221111221221122122211111111111111111111", "positions_angstrom": [[4.75, 7.036, 8.667], [2.42, 5.132, 5.921], [0.911, 1.338, 6.186], [9.968, 1.146, 5.417], [8.889, 0.312, 14.735], [7.164, 5.491, 9.282], [4.015, 5.354, 6.299], [6.361, 6.863, 8.877], [9.177, 10.267, 5.85], [10.054, 7.373, 9.555], [4.137, 4.202, 12.842], [8.077, 5.046, 8.02], [6.604, 1.59, 13.592], [3.88, 0.691, 10.733], [8.472, 2.21, 11.694], [7.087, 5.715, 14.656], [2.8, 4.345, 10.452], [8.068, 9.913, 11.568], [4.369, 0.878, 9.218], [1.508, 8.954, 9.842], [1.696, 4.843, 9.37], [4.184, 5.686, 7.908], [4.31, 8.348, 11.411], [8.884, 2.545, 8.132], [4.571, 6.675, 5.511], [6.017, 2.934, 6.274], [1.333, 4.062, 6.515], [8.279, 0.825, 10.873], [10.036, 6.472, 12.162], [9.036, 1.68, 17.046], [2.8, 8.354, 12.074], [9.097, 10.41, 7.49], [-0.625, 1.251, 15.695], [2.568, 8.235, 5.53], [1.699, 3.149, 12.537], [8.727, 3.839, 7.159], [5.67, 6.472, 14.905], [6.91, 1.177, 9.898], [7.56, 3.459, 6.069], [9.826, 6.165, 10.607], [10.188, 4.301, 6.522], [6.375, 2.46, 17.652], [1.618, 2.688, 5.68], [0.97, 7.788, 8.883], [1.87, 6.421, 8.969], [1.633, 9.355, 11.415], [4.386, 8.223, 7.607], [6.825, 9.367, 13.981], [6.209, 0.022, 7.526], [9.612, 0.732, 9.902], [0.701, 8.116, 7.348], [10.209, 9.089, 5.33], [4.116, 7.534, 10.04], [3.078, 3.503, 11.836], [6.171, 10.5, 5.896], [0.667, 1.459, 7.786], [8.206, 5.927, 10.493], [6.203, 4.412, 9.904], [4.741, 9.919, 11.292], [5.818, 1.536, 5.435], [7.659, 10.104, 5.32], [1.819, 3.884, 8.036], [4.148, 8.184, 5.984], [5.887, 1.155, 8.636], [1.2, 8.951, 6.044], [4.926, 4.071, 5.882], [9.696, 1.158, 8.376], [5.078, 9.391, 5.395], [7.221, 4.997, 13.175], [7.26, 0.355, 14.389], [1.77, 10.483, 6.056], [5.759, 2.565, 7.845], [3.619, 2.708, 17.279], [3.683, 2.362, 22.746], [-0.318, 9.365, 21.157], [6.128, 4.192, 19.485], [7.203, 4.412, 15.697], [4.517, 9.385, 19.039], [6.348, 7.612, 21.643], [2.074, 7.564, 15.506], [3.685, 5.86, 22.745], [2.539, 0.612, 23.168], [0.846, 4.113, 19.553], [4.982, 7.61, 23.115], [0.627, 0.211, 16.068], [-0.316, 5.864, 21.157], [4.933, 9.364, 21.159], [8.29, 6.843, 14.625], [-0.27, 4.111, 23.112], [7.458, 2.362, 21.354], [7.461, 5.862, 21.352], [2.2, 4.1, 17.996], [6.053, 7.627, 19.594], [8.791, 7.63, 19.52], [2.354, 0.337, 11.189], [4.71, 5.879, 19.077], [5.262, 7.547, 12.378], [0.782, 0.459, 19.404], [7.789, 4.112, 23.165], [-0.494, 5.851, 18.973], [4.93, 2.363, 21.159], [2.541, 7.613, 23.167], [3.547, 7.563, 19.163], [0.768, 7.804, 18.992], [-0.321, 2.361, 21.154], [8.934, 2.361, 22.742], [2.538, 4.112, 23.17], [3.584, 4.105, 19.445], [4.98, 4.111, 23.115], [8.937, 9.361, 22.746], [6.126, 6.008, 17.662], [8.934, 5.861, 22.742], [-0.268, 0.613, 23.114], [7.334, 4.358, 17.704], [1.098, 4.112, 21.641], [2.211, 9.363, 21.355], [2.45, 0.814, 17.109], [4.933, 5.861, 21.158], [3.603, 0.749, 18.915], [8.617, 6.063, 17.54], [8.948, 3.944, 18.861], [7.791, 0.614, 23.17], [3.685, 9.362, 22.744], [6.348, 0.612, 21.644], [3.386, 0.778, 15.386], [9.889, 9.414, 19.129], [7.399, 7.637, 18.069], [8.585, 9.281, 17.513], [2.208, 2.363, 21.356], [2.212, 5.861, 21.355], [4.819, 2.419, 19.021], [4.981, 0.614, 23.116], [1.097, 0.611, 21.64], [2.227, 7.353, 17.467], [3.432, 5.699, 17.39], [7.46, 9.362, 21.361], [1.099, 7.612, 21.641], [6.045, 0.587, 19.464], [7.79, 7.609, 23.169], [-0.268, 7.613, 23.113], [6.347, 4.112, 21.641], [-0.076, 2.429, 14.773], [7.3, 0.506, 17.783], [-0.411, 2.209, 18.962], [3.078, 9.318, 17.423], [0.562, 9.52, 12.564], [7.595, 7.814, 12.43], [4.866, 9.105, 15.381], [1.628, 1.048, 13.653], [-0.152, 8.298, 14.616], [5.96, 9.216, 17.614], [8.734, 0.665, 19.312], [4.051, 2.146, 11.468], [0.894, 5.679, 17.518], [6.35, 3.296, 11.856], [3.606, 6.305, 13.825], [1.098, 2.41, 17.592], [0.202, 4.84, 10.106], [5.221, 2.612, 15.336], [9.819, 3.892, 12.928], [6.555, 0.554, 15.876]]}, "notes_on_the_results": {"known_limit": "Where our DFT code holds a lanthanide's 4f shell in the core, it uses pslibrary's PAW files with an added f projector. That projector was set by agreement with VASP, so a repeat in VASP isn't wholly independent. "}, "run_times": ["melt and quench of 2 cells with the learned potential PET-MAD, 64 runs (161 atoms): 2,069 to 5,123 s each on 4 vCPUs (AMD EPYC, Intel Xeon).", "r²SCAN relaxation in our DFT code, 127 runs (161 atoms): 134 to 1,292 s each on 16 vCPUs (AMD EPYC, Intel Xeon).", "HSE06 single point in our DFT code, 4 runs (161 atoms): 418 to 782 s each on 16 vCPUs (AMD EPYC, Intel Xeon)."]}